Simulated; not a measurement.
{"formula": "RbTlMoO4", "space_group": "P2_1/m", "property": "Bader charges", "method": {"name": "r²SCAN, with Bader's analysis of the density", "program": "our DFT code", "known_error": "In our tests on over 100 crystals, our DFT code's and VASP's mean charges of an element differed by 0.01 e in the median, and by about 0.3 e at most, in perchlorates, where our DFT code's match a calculation with all the electrons."}, "notes": ["A Bader charge is not an oxidation state: in a salt it's usually smaller, and in an alloy it also counts how the atoms share the space.", "Our own script averages the atoms' charges, and gives any maximum of the density on a bond between two like atoms of a non-metal or metalloid to those atoms.", "The values leave out spin–orbit coupling.", "The remaining notes are on the crystal's structure and ground state.", "In a wide-gap oxide of Ti, V, Nb, Ta, Mo or W, the gap in r²SCAN is typically 0 to 15% below the measured edge of absorption, by our tests.", "With spin–orbit coupling a gap in r²SCAN is usually too narrow, so it needn't be nearer the real one than the gap without."], "values": {"mean_charges_e": {"Rb": 0.88, "Tl": 0.78, "Mo": 2.66, "O": -1.08}, "mean_basin_volumes_Å3": {"Rb": 26.4, "Tl": 31.7, "Mo": 11.2, "O": 18.2}}, "structure": {"cell": {"a": 5.221, "b": 6.072, "c": 9.034, "beta": 97.37}, "sites": [["Rb", "2e", 0.127, 0.25, 0.1215], ["Tl", "2e", 0.7775, 0.25, 0.4783], ["Mo", "2e", 0.4504, 0.25, 0.783], ["O", "2e", 0.1166, 0.25, 0.7938], ["O", "2e", 0.6147, 0.25, 0.9649], ["O", "4f", 0.4634, 0.516, 0.3206]], "relaxed_in": "r²SCAN", "starting_structure": "a calculated one from the Alexandria database"}, "ground_state": {"method": "r²SCAN", "program": "our DFT code", "energy_above_hull_meV_per_atom": 14, "magnetic_order": "none"}, "run_times": {"this_property": ["Our DFT code, r²SCAN single point with Bader charges (14 atoms, 126 k-points): 40 s on 4 vCPUs (Intel Xeon)."]}}